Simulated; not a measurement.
{"formula": "Zr2TiV", "space_group": "Fm-3m", "property": "orbital make-up of the electronic states", "method": {"name": "r²SCAN, with Löwdin's projections of the states", "program": "our DFT code", "known_error": "In our tests on 61 crystals, our DFT code and VASP agreed within 0.05 eV on a centre and 1 point on a share nine times in ten, but another choice of orbitals often changes a share by 10 to 60% of itself, and typically moves a centre by 0.1 eV, or by 0.3 for an early metal's d and 0.7 for a metal's p."}, "notes": ["Our DFT code projects the states on free atoms' orbitals, made orthogonal by Löwdin's method, and our own script averages over energy, so counts and shares are approximate.", "A shell's centre is the mean energy of the middle 80% of its filled states, over all its element's atoms, and its marks are the means around their 10% and 90% points. Its count includes its share of the bonds, so a formally empty shell has one too.", "Energies are from the Fermi level, and states are counted down to −17 eV. A shell may have gaps between its marks, so its centre is a mean and needn't be a level. Weight in a distant band can pull a mark far out, and the centre too.", "Densities of states are of both spins, and are converged to about 5%, except beside narrow peaks and in dips. Those at the Fermi level are averaged over about 0.1 eV, so beside a steep edge they take in its tail.", "The rest of the states lies in shells that aren't named, such as most elements' outer s, or in no orbital, as between the atoms. Most metals' empty p shells aren't projected on, so their neighbours' counts and shares take in part of that weight.", "The remaining notes are on the crystal's structure and ground state.", "r²SCAN can give a metal moments that are too large, or that the real one lacks, and can choose the wrong order."], "structure": {"cell": {"a": 6.855}, "sites": [["Zr", "8c", 0.25, 0.25, 0.25], ["Ti", "4a", 0, 0, 0], ["V", "4b", 0.5, 0.5, 0.5]], "relaxed_in": "r²SCAN", "starting_structure": "a calculated one from the Alexandria database"}, "values": {"filled_shells": {"Zr 4d": {"electrons_per_atom": 3.2, "centre_eV": -1.38, "lower_mark_eV": -2.7, "upper_mark_eV": -0.4}, "Ti 3d": {"electrons_per_atom": 2.9, "centre_eV": -0.96, "lower_mark_eV": -2.2, "upper_mark_eV": -0.2}, "V 3d": {"electrons_per_atom": 3.8, "centre_eV": -1.33, "lower_mark_eV": -2.2, "upper_mark_eV": -0.6}}, "states_at_the_fermi_level_per_eV_per_atom": 0.71, "mean_states_per_eV_per_atom_in_ranges_from_the_fermi_level": {"−1.5 to 0 eV": 1.52, "−0.3 to 0 eV": 1.0, "0 to 0.3 eV": 0.6, "0 to 1.5 eV": 0.93}, "shares_at_the_fermi_level_percent": {"Zr 4d": 33, "Ti 3d": 28, "V 3d": 11, "the rest": 29}, "states_at_the_fermi_level_per_eV_per_atom_of_its_element": {"Zr 4d": 0.46, "Ti 3d": 0.79, "V 3d": 0.32}}, "ground_state": {"method": "r²SCAN", "program": "our DFT code", "energy_above_hull_meV_per_atom": 0, "magnetic_order": "ferrimagnetic"}, "notes_on_the_results": {"notes": ["Within 1.5 eV of the Fermi level the density of states, per eV and atom and averaged over about 0.1 eV, is highest (2.07) at −1.30 eV. It stays above half of that from −1.48 to −0.18 eV. Within 1.5 eV of the Fermi level it is lowest (0.51) at +0.30 eV."]}, "run_times": {"this_property": ["Our DFT code, r²SCAN single point with density of states (4 atoms, 9×9×9 k-mesh, 17×17×17 k-mesh for the density of states, spin-polarised): 25 s on 4 vCPUs (AMD EPYC)."]}}